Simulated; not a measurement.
{"property": "capture of carriers at a defect's level", "host": "4H-SiC", "formula": "SiC", "space_group": "P6_3mc", "defect": "S on a site of C next to an interstitial F", "symbol": "S_C–F_i", "level": "(+3/+2)", "lies_on": "the quasi-cubic site of C", "series": ["Capture at the levels of S_C–F_i in 4H-SiC", "Capture at the (+3/+2) level of S_C in 4H-SiC, alone and with a neighbouring defect", "Capture at the (+3/+2) level of F_i in 4H-SiC, alone and with a neighbouring defect"], "method": "Every value is calculated by DFT, and not measured, in our plane-wave PAW DFT code. Each is under its method's name: the screened hybrid HSE06; DD-r²SCAN, which is r²SCAN with a share of 1/ε∞ = 0.151 of unscreened exact exchange; the middle-range hybrid HISS; or plain r²SCAN, whose gap is too narrow. The cell has 160 sites, on r²SCAN's lattice, with a shifted 2×2×2 k-mesh and smooth cutoffs centred on 510 eV (HSE06 and HISS) and 570 eV (DD-r²SCAN and r²SCAN). Each charge's start came from a search of many sites, shapes and spins in r²SCAN and HSE06, on an earlier build. HSE06 relaxed those starts. To find two states that a downhill path joins, one charge's structure is then given the other charge and relaxed. Each method relaxed both states at those spins, and followed each along the line through the minima, with closed shells kept unpolarised. Lower electronic states were searched for at both minima's structures, and not at the other points. The points take a looser SCF tolerance than the default, which moved a test's energy by under 0.2 meV. Where the carrier leaves its orbital on the defect, the difference of the two curves is extended as a straight line. Levels have Kumagai and Oba's correction (Phys. Rev. B 89, 195205), and count from that method's own band edges. The ions beyond the cell are added, as a second vibration that a point charge displaces, to the relaxation energies, Huang–Rhys factors, light, barriers and cross-sections. Cross-sections follow Alkauskas, Yan and Van de Walle (Phys. Rev. B 90, 075202), on each method's anharmonic curves. All take HSE06's electron–phonon coupling with the bands within 26 meV of the edge, uncorrected for the cell's charge, and a point charge's Sommerfeld factor at HSE06's harmonic mean mass. That analysis is by our own code. There is no spin–orbit coupling, dispersion term, vibrational entropy or narrowing of the gap by vibrations.", "lab_check": {"result": "This kind missed most of the marks that were set before it was compared with measurements. Only its levels passed. The figures are HSE06's, mostly for Si, Ge and GaN, and no gate oxide or silicon nitride was checked.", "levels": "Passed in HSE06 and DD-r²SCAN, and missed in the other two. 55 of 57 were found, and missed by 0.13 eV on average (10% of the gap), and by up to 0.67. DD-r²SCAN's missed by 0.13, HISS's by 0.18 and r²SCAN's by 0.28. Differences within a host missed by 0.14 eV, which is 90% of their mean size, though those over 0.2 eV had the right sign in 93% of pairs. The only three in oxides (Ga₂O₃ and ZnO) were all about 0.4 eV too shallow (34 to 71% of their depth). HSE06's gaps of GaN and AlN are 8% too narrow, and the other hybrids' 5 to 16% too wide. Oxides' gaps may be further off.", "relaxation_energies": "Missed. 20 were too large by 0.17 eV on average (53% of the measured mean), as an offset and not a factor, and the other hybrids' were larger still. In GaN about 0.07 eV of that comes from how the measured ones are defined. Changes within a host were good to 28%, and those over 0.1 eV had the right sign in 96% of pairs. Ten phonon energies were 37% too low, largely as they leave out the ions beyond the cell.", "light": "Missed. All 16 energies were too low, by 0.45 eV on average (17%; DD-r²SCAN's missed by 12% and HISS's by 11%) and by up to 1.3 in ZnO, though changes over 0.2 eV within a host all had the right sign. Ten widths in GaN were within 11% on average, but their order was unreliable.", "cross_sections": "Missed badly. 30 of 44 got a value. The 16 that release under three times their relaxation energy were off by a median factor of 10, and by up to 10⁵. The other 14 were off by a median factor of about 6,000, and by up to 10¹⁰ or more, nearly all too low, as were all 7 at attractive centres.", "barriers": "Missed. The cross-sections' own had a value for only 11, which missed by 0.02 eV on average, or as much as their size. Of the 16 classical barriers on the curves, 8 were under 0.1 eV, and the rest were 0.12 to 2.3 eV. So a high barrier or a small cross-section here doesn't show that the real capture is slow."}, "known_error": "A random sample, of 69 levels of 25 defects, was repeated in HSE06 in a cell about twice as large, at one k-point. In gaps over 2 eV the levels moved by 0.3% of the gap on average, the relaxation energies by 1.5% of their mean and the barriers by 5% of theirs. In narrower gaps those were 1.3%, 7% and 27%, the last mostly in a few cases. Cross-sections typically moved under twofold, but at worst by over 10⁵ (in Ge). By the later, fuller set of those repeats, about one in nine distances between the minima, and one in seven Huang–Rhys factors, moved by 10% or more. Searching 26 crossings in all coordinates changed their barriers by about 20% of their mean, and lowered 5 by over 0.1 eV. In a small cell, VASP's HSE06 repeated 172 sums of the two relaxation energies to 0.3% of their mean in the wider gaps, and to 0.5% in the narrower. In one more it ended in another electronic state, and was 55% higher. A barrier that rests on an extended curve is rough. Searching 61 defects again, with three times the random moves, found a lower state at 7 of their 183 stable charges (4%).", "definitions": "Q is the mass-weighted distance along the straight line from the higher charge's minimum (x = 0) to the lower's (x = 1). A charge's relaxation energy is its energy at the other's structure above its own minimum. Its phonon energy is from the cell's curvature along Q about that minimum, and its Huang–Rhys factor counts the phonons in its relaxation. A barrier on the curves is the least classical energy at which the two states meet, with the carrier at its band's edge. Tunnelling or a crossing off the line can make a real activation energy far lower, and a repulsive centre's field adds to it. Marcus's is (released − λ)²/4λ, for the mean relaxation energy λ, where the two are within twofold. A capture is inverted if it releases more than the final charge's relaxation energy. Light's energies are vertical ones, between the level and that band's edge. They're given where they lie in the gap and both charges keep the carrier on the defect, and don't show that it glows. A width is at half height, for a Gaussian. It takes one vibration along the line for all those in the cell, and so is narrower than they would give wherever soft and stiff ones both take part. A cross-section is for direct capture by many phonons alone, into one final structure, and is the coefficient over √(3kT/m), with the density-of-states mass. It leaves out capture through excited or hydrogen-like states, other vibrations, Auger capture and light, so a real one can be far larger. The carrier is taken to be in its band, though many oxides trap holes by themselves. A host's atom between the sites, with an empty site beside it, has sometimes just swung aside by about 1 Å, with its bonds whole. A small v is a vacancy.", "notes_with_values_in_HSE06_unless_they_name_another_method": ["Some of these results are doubtful; see the notes after them."], "band_gap_eV": {"HSE06": 3.14, "DD-r²SCAN": 3.5, "HISS": 3.68, "r²SCAN": 2.61}, "level_above_valence_band_eV": {"HSE06": 1.21, "DD-r²SCAN": 1.19, "HISS": 1.47, "r²SCAN": 0.67}, "distance_between_the_minima_u½Å": {"HSE06": 3.41, "DD-r²SCAN": 3.42, "HISS": 3.48, "r²SCAN": 3.36}, "longest_move_of_an_atom_Å": {"HSE06": 0.67, "DD-r²SCAN": 0.68, "HISS": 0.7, "r²SCAN": 0.66}, "part_of_each_relaxation_energy_from_ions_beyond_the_cell_eV": 0.09, "states": [{"charge": 3, "net_spin_μB": 0, "structure_in_HSE06": "One F lies between the sites, with 1 C at 1.47 Å and 1 Si at 1.70 Å. One S lies on a 4-fold site of C, with 4 Si at 2.18 to 2.24 Å and 1 F at 2.76 Å. Those two atoms are 2.76 Å apart. Of the host's other atoms, these have drawn apart: C–Si from 1.89 to 3.04 Å.", "relaxation_energy_eV": {"HSE06": 1.43, "DD-r²SCAN": 1.39, "HISS": 1.64, "r²SCAN": 1.19}, "phonon_energy_meV": {"HSE06": 43, "DD-r²SCAN": 42, "HISS": 45, "r²SCAN": 39}, "Huang_Rhys_factor": {"HSE06": 32.0, "DD-r²SCAN": 32.0, "HISS": 35.0, "r²SCAN": 29.0}}, {"charge": 2, "net_spin_μB": 1, "structure_in_HSE06": "One F lies between the sites, with 2 Si at 1.63 to 2.02 Å and 1 C at 2.04 Å. One S lies on a 4-fold site of C, with 4 Si at 2.17 to 2.24 Å and 1 F at 2.46 Å. Those two atoms are 2.46 Å apart. Of the host's other atoms, these have drawn apart: C–Si from 1.89 to 3.09 Å.", "relaxation_is_a_rough_one_from_an_extended_curve_in": "HSE06, DD-r²SCAN, HISS and r²SCAN", "relaxation_energy_eV": {"HSE06": 1.85, "DD-r²SCAN": 1.99, "HISS": 2.22, "r²SCAN": 1.69}, "phonon_energy_meV": {"HSE06": 41, "DD-r²SCAN": 42, "HISS": 43, "r²SCAN": 40}, "Huang_Rhys_factor": {"HSE06": 44.0, "DD-r²SCAN": 46.0, "HISS": 51.0, "r²SCAN": 41.0}}], "electron_capture": {"reaction": "S_C–F_i(+3) + e⁻ → S_C–F_i(+2)", "centre": "attractive", "energy_released_eV": {"HSE06": 1.93, "DD-r²SCAN": 2.31, "HISS": 2.21, "r²SCAN": 1.94}, "barrier_rests_on_an_extended_curve_in": "HSE06, DD-r²SCAN, HISS and r²SCAN", "barrier_on_the_curves_eV": {"HSE06": 0.0, "DD-r²SCAN": 0.02, "HISS": 0.0, "r²SCAN": 0.01}, "Marcus's_barrier_eV": {"HSE06": 0.01, "DD-r²SCAN": 0.06, "HISS": 0.01, "r²SCAN": 0.04}, "direct_multiphonon_cross_section_at_300_K_cm²": {"HSE06": 4.2e-14, "DD-r²SCAN": 2.4e-14, "HISS": 3.9e-14, "r²SCAN": 3.1e-14}, "its_range_among_the_hybrids_in_decades": 0.2, "in_HSE06": {"coupling_eV_per_u½Å": 0.011, "coupling_taken_at": "S_C–F_i(+2)", "Sommerfeld_factor_at_300_K": 28.0, "coefficient_at_300_K_cm³_per_s": 8.2e-07, "cross_section_cm²": {"150 K": 9.2e-14, "450 K": 2.5e-14}, "its_activation_energy_near_300_K_eV": -0.03}}, "hole_capture": {"reaction": "S_C–F_i(+2) + h⁺ → S_C–F_i(+3)", "centre": "repulsive", "energy_released_eV": {"HSE06": 1.21, "DD-r²SCAN": 1.19, "HISS": 1.47, "r²SCAN": 0.67}, "barrier_on_the_curves_eV": {"HSE06": 0.02, "DD-r²SCAN": 0.02, "HISS": 0.01}, "Marcus's_barrier_eV": {"HSE06": 0.03, "DD-r²SCAN": 0.04, "HISS": 0.03, "r²SCAN": 0.1}, "doubts_on_the_cross_section": "The coupling along the line is very weak, as it is where symmetry forbids it, so other vibrations, or a band just past the edge, may carry the capture. In HSE06 and DD-r²SCAN the curves cross close to the minimum at which the coupling was taken, where a coupling that is linear in the move vanishes, so the cross-section may be off tenfold or more, mostly by being too small. A point charge overstates the repulsion of so heavy or weakly screened a carrier.", "direct_multiphonon_cross_section_at_300_K_cm²": {"HSE06": 9.6e-24, "DD-r²SCAN": 9.1e-24, "r²SCAN": 1.6e-24}, "its_range_among_the_hybrids_in_decades": 0.0, "in_HSE06": {"coupling_eV_per_u½Å": 0.0016, "coupling_taken_at": "S_C–F_i(+2)", "Sommerfeld_factor_at_300_K": 2.2e-05, "coefficient_at_300_K_cm³_per_s": 8.7e-17, "cross_section_cm²": {"150 K": "under 1e-24", "450 K": 4.7e-23}, "its_activation_energy_near_300_K_eV": 0.11}}, "agreement_between_methods": {"the_level_lies": {"in the gap's lower half": "HSE06, DD-r²SCAN, HISS and r²SCAN"}, "the_lower_barrier_on_the_curves_is": {"neither, within 0.05 eV or both too high": "HSE06, DD-r²SCAN and HISS", "the electron's": "r²SCAN"}, "the_electron's_capture_is": {"inverted": "HSE06, DD-r²SCAN and r²SCAN", "not inverted": "HISS"}, "the_hole's_capture_is": {"not inverted": "HSE06, DD-r²SCAN, HISS and r²SCAN"}, "range_of_λ_among_the_hybrids_as_percent_of_its_mean": 17}, "atoms_in_HSE06": {"orbital_that_takes_the_carrier": "By Löwdin's projections at x = 0.5 and one k-point, which can make like atoms differ, it has 54% on C1 (mostly p), 11% on F1 (mostly p) and 6% on C4 (mostly p), and 6% on the half of the atoms that is furthest from the defect.", "bonds_and_near_distances_that_change_most_Å_from_+3_to_+2": ["C1–F1 1.468 → 2.037", "Si3–F1 2.380 → 2.023", "C1–Si6 1.893 → 1.810", "Si7–C1 1.865 → 1.795", "Si1–F1 1.702 → 1.633", "Si4–S1 2.204 → 2.167"], "columns": "atom | place at x = 0, in Å from the defect's middle | move to x = 1, in Å | moments at x = 0 and 1, in μB | Bader charges likewise", "nearest_atoms": ["S1 | -0.69 -1.11 0.44 | -0.01 -0.05 0.03 | 0.00 0.00 | -1.59 -1.58", "F1 | 0.69 1.11 -0.44 | -0.65 -0.15 -0.11 | 0.00 0.08 | -0.81 -0.93", "C1 | 0.85 1.56 0.95 | 0.10 0.07 0.20 | 0.00 0.49 | -1.59 -2.26", "Si1 | 0.82 1.51 -2.08 | -0.07 -0.04 0.16 | 0.00 0.01 | 2.97 2.97", "Si2 | 1.05 -2.16 1.21 | 0.01 -0.01 0.00 | 0.00 0.00 | 2.85 2.84", "Si3 | -0.81 0.87 1.40 | 0.10 0.03 -0.07 | 0.00 0.03 | 2.86 2.90", "Si4 | -2.48 -2.17 1.19 | 0.00 -0.01 0.00 | 0.00 0.00 | 2.84 2.85", "Si5 | -0.71 -1.16 -1.80 | 0.02 -0.01 0.02 | 0.00 0.00 | 2.86 2.85", "C2 | 0.86 -0.33 -2.25 | 0.03 -0.02 -0.01 | 0.00 0.00 | -2.87 -2.87", "Si6 | 2.45 0.60 1.27 | -0.01 0.01 -0.04 | 0.00 0.05 | 2.88 2.88", "Si7 | 0.84 3.41 1.18 | 0.02 0.01 0.03 | 0.00 0.05 | 2.88 2.88", "C3 | 2.39 0.61 3.12 | 0.02 -0.01 -0.01 | 0.00 0.04 | -2.87 -2.84", "C4 | 0.82 3.29 3.05 | 0.00 0.06 0.04 | 0.00 0.06 | -2.83 -2.82"]}, "curves_in_HSE06": {"columns": "x | Q in u½Å | the cell's energy in eV above its own minimum, of S_C–F_i(+3) | of S_C–F_i(+2). Brackets mark a point that the curve leaves out, as one charge's electrons are changing their state there or before it, and a dash one that wasn't obtained.", "points": ["-1.03 | -3.51 | 2.493 | (3.759)", "-0.71 | -2.42 | 1.349 | (2.622)", "-0.46 | -1.56 | 0.595 | (1.866)", "-0.24 | -0.83 | 0.168 | (1.431)", "0.00 | 0.00 | 0.000 | (1.240)", "0.17 | 0.57 | 0.069 | (1.164)", "0.33 | 1.13 | 0.248 | 0.873", "0.50 | 1.70 | 0.495 | 0.528", "0.67 | 2.27 | 0.770 | 0.244", "0.83 | 2.84 | 1.051 | 0.063", "1.00 | 3.41 | 1.338 | 0.000", "1.25 | 4.26 | 1.834 | 0.151", "1.50 | 5.10 | 2.489 | 0.614", "1.74 | 5.93 | 3.397 | 1.408", "2.00 | 6.80 | (4.661) | 2.598"]}, "host_crystal": {"primitive_cell_Å": ["3.0779 0.0000 0.0000", "-1.5390 2.6655 0.0000", "0.0000 0.0000 10.0772"], "supercell_matrix": [[0, 4, 0], [2, -1, -1], [-5, -2, 0]], "nearest_image_Å": 12.3, "means_over_directions_in_r²SCAN": {"optical_permittivity": 6.64, "static_permittivity": 10.0, "mean_longitudinal_optical_phonon_meV": 121}, "masses_of_one_band_and_valley_in_HSE06": {"electron": {"density_of_states": 0.35, "harmonic_mean": 0.34}, "hole": {"density_of_states": 1.6, "harmonic_mean": 0.68}}}, "notes_on_the_results": {"notes_with_values_in_HSE06_unless_they_name_another_method": ["S_C–F_i(+2) is never the lowest charge (a negative U), by at least 1.14 eV: +3 and +1 are equal at 0.07 eV from the valence band's edge, though their lowest states and its own aren't all on one kind of site.", "In the search for starts this pair at +3 lay above its separated parts at every Fermi level, so there it isn't bound, and would last only while they can't move.", "In HSE06 and HISS the carrier changes its orbital on the defect between the minima. The curves keep to one orbital, so barriers beyond that change are less sure.", "In HSE06, DD-r²SCAN, HISS and r²SCAN an atom moves by over 0.6 Å, so one straight vibration describes the change only roughly.", "In DD-r²SCAN and r²SCAN the curves leave out one or more points at or between the minima, from where the energy or slope breaks from their trend, so barriers beyond that are less sure."]}, "run_times": ["HSE06 relaxation and search for lower electronic states in our DFT code, 3 runs (161 atoms): 31 to 39 s each on one H100.", "HSE06 in our DFT code: both charges' relaxations, the points of both curves, and the searches for lower electronic states (161 atoms): 224 s on one H100.", "HSE06 relaxation of the perfect supercell, and band edges in the primitive cell, in our DFT code (160 atoms): 17 s on one H200.", "HSE06 electron–phonon couplings with the band edges in our DFT code (161 atoms): 101 s on one H100.", "DD-r²SCAN in our DFT code: both charges' relaxations, the points of both curves, and the searches for lower electronic states (161 atoms): 326 s on one H100.", "DD-r²SCAN relaxation of the perfect supercell, and band edges in the primitive cell, in our DFT code (160 atoms): 17 s on one H200.", "HISS in our DFT code: both charges' relaxations, the points of both curves, and the searches for lower electronic states (161 atoms): 292 s on one H100.", "HISS relaxation of the perfect supercell, and band edges in the primitive cell, in our DFT code (160 atoms): 24 s on one H200.", "r²SCAN in our DFT code: both charges' relaxations, the points of both curves, and the searches for lower electronic states (161 atoms): 1,689 s on 32 vCPUs (AMD EPYC 9755).", "r²SCAN relaxation of the perfect supercell, and band edges in the primitive cell, in our DFT code (160 atoms): 28 s on 32 vCPUs (AMD EPYC)."]}